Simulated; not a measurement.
{"series": "Knocking atoms off bare Mo(110), then modified (added F: 4 in the cell, or 4.8 per nm²), along the normal", "what_changes": "the kicked atoms", "about": "These values are gathered from the members' own records, and the series may have further members that aren't given here. A pair of members is compared in the methods that have both. The methods disagree on it if two put it in opposite orders, each by more than any stated margin, and it's otherwise too close to tell if one is within that margin. Signs are counted likewise. A percentage is null where the mean size is within the margin. Agreement between methods doesn't show that they're right.", "quantities": [{"quantity": "the least kick that takes it off, in eV", "methods_and_checks": ["Molecular dynamics in r²SCAN in VASP, on few k-points, with each threshold found to within 3%. Where surfaces are compared, each has one site, chosen for its few bonds to the host, and beside a foreign atom if any is. It needn't be the easiest site. A group's atoms all get the same velocity, and the threshold for a recoil of just one of them could be quite different. A sample was searched again in other functionals. Three thresholds in r²SCAN were checked against electron-beam damage. A threshold's largest part is the energy to free an atom, which was checked by 24 elements' cohesive energies, without zero-point or spin–orbit terms. In r²SCAN those are a mean of 0.36 eV (6%) off, and the differences between elements 0.51 eV (25%), of which 94% have the right sign. The three thresholds meet the marks that were set beforehand, but those differences miss theirs, of 20%, so a comparison between elemental solids is rough."], "members": [{"member": "F from atom 61, with 3 bonds to Mo", "note": "Its own record lists doubts.", "r²SCAN": 5.45}, {"member": "Mo from atom 53, with 12 bonds to F and Mo", "note": "It probably has to squeeze past another atom.", "r²SCAN": 8.76}, {"member": "MoF from atom 53, with 13 bonds to F and Mo", "note": "It probably has to squeeze past another atom.", "r²SCAN": 9.55}, {"member": "MoF₂ from atom 53, with 14 bonds to Mo", "r²SCAN": 9.52}]}, {"quantity": "the frozen removal energy, in eV", "methods_and_checks": ["In VASP, on few k-points. The energy to take the kicked atoms far away with every atom frozen, theirs and the slab's, as single points on the r²SCAN structure. The slab and the free atoms are each neutral, and each the lowest that a few starting spins led to. The other methods start from r²SCAN's electronic states, and only rVV10 has long-range dispersion. Nothing relaxes, so it's more than a desorption energy. It can't be measured."], "members": [{"member": "F from atom 61, with 3 bonds to Mo", "note": "Its own record lists doubts.", "r²SCAN": 5.31, "r²SCAN+rVV10": 5.39, "PBEsol": 5.59, "RPBE": 4.83}, {"member": "Mo from atom 53, with 12 bonds to F and Mo", "r²SCAN": 7.05, "r²SCAN+rVV10": 7.47, "PBEsol": 8.66, "RPBE": 6.56}, {"member": "MoF from atom 53, with 13 bonds to F and Mo", "r²SCAN": 8.54, "r²SCAN+rVV10": 9.02, "PBEsol": 9.94, "RPBE": 7.54}, {"member": "MoF₂ from atom 53, with 14 bonds to Mo", "r²SCAN": 10.75, "r²SCAN+rVV10": 11.27, "PBEsol": 11.88, "RPBE": 9.21}], "agreement": {"margin": 0.1, "all methods": {"on_each_member's_sign": {"agree": 4, "disagree": 0}, "on_each_pair's_order": {"agree": 6, "disagree": 0}}, "r²SCAN+rVV10 against r²SCAN": {"on_each_member's_sign": {"agree": 4, "disagree": 0}, "on_each_pair's_order": {"agree": 6, "disagree": 0}, "mean_difference": 0.375, "mean_absolute_difference_as_percent_of_the_mean_size": 4.7, "mean_absolute_difference_in_changes_between_members_as_percent_of_their_mean_size": 7.7}, "PBEsol against r²SCAN": {"on_each_member's_sign": {"agree": 4, "disagree": 0}, "on_each_pair's_order": {"agree": 6, "disagree": 0}, "mean_difference": 1.11, "mean_absolute_difference_as_percent_of_the_mean_size": 14.0, "mean_absolute_difference_in_changes_between_members_as_percent_of_their_mean_size": 23.9}, "RPBE against r²SCAN": {"on_each_member's_sign": {"agree": 4, "disagree": 0}, "on_each_pair's_order": {"agree": 6, "disagree": 0}, "mean_difference": -0.877, "mean_absolute_difference_as_percent_of_the_mean_size": 11.1, "mean_absolute_difference_in_changes_between_members_as_percent_of_their_mean_size": 20.7}}}]}